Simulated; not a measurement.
{"material": "amorphous Nb₀.₇Zr₀.₃O₂.₃₅ on GaN", "family": "amorphous insulators on GaN and silicon carbide", "design": {"channel": "GaN", "host": "Nb", "guest": "Zr", "share": 0.3, "nitrogen": 0}, "what": "one cell of amorphous Nb₀.₇Zr₀.₃O₂.₃₅", "formula": "Nb20Zr9O68", "method": "Quenched from the melt with the learned potential PET-MAD, which also gave the vibrations, and relaxed with its cell in r²SCAN (our DFT code). The gap with vibrations is from one snapshot, so its difference from the gap at rest is noisy. A gap is at Γ. It passes over one filled level for every 20 anions, and up to as many empty ones that are spread over fewer than ten atoms. The number of empty levels that are passed over is 1 in r²SCAN, 1 in HSE06, and in dielectric-dependent PBE0 1 at rest and 3 in the snapshot. So those four gaps may not all end on the same level. With 1 empty level passed over in each, and the same filled ones, the gaps would be 3.58, 4.62, 5.26 and 4.53 eV. Our DFT code is version 0.2.0, and VASP is version 6.6.1, in our patched build r10. PET-MAD gives forces in two ways, as the gradient of its energy and by a quicker direct prediction, which needn't agree with it. This cell was quenched with the gradient, and the glasses in the method's own check against measurements with the direct forces. The optical permittivity is from r²SCAN in VASP.", "check_against_measurements": {"summary": "Barriers for holes were compared with 18 photoemission values from three groups, mostly of simple oxides on GaN. A change of insulator within one group's values was 0.63 eV off, against 1.03 eV for predicting no change, but among the metal oxides alone it was hardly better than predicting no change. Barriers for electrons failed the same check (1.6 eV off, no better than no change), and oxynitrides, the interface's own dipole and the other properties are unchecked.", "properties": {"barrier for holes": {"bar": "missed, with an error in a change of 0.63 eV, where 0.5 was allowed and predicting no change gives 1.03", "least_change_taken_as_resolved": "0.65 eV"}}, "failed": {"barrier for electrons": "an error in a change of 1.63 eV, against a bar of 0.50 and 1.60 for predicting no change"}}, "known_limit": "Against 12 measured cases on GaN and SiC, ten of this method's conduction edges were within about 0.8 eV, as often high as low. MgO's was about 3 eV too low, and that of an oxide of Al and Ti 1.5 eV too high. So a change in the barrier for electrons between insulators was no better than predicting none.", "caveats": ["By our own rule, a cell is partly crystallised if its cations' strongest Bragg peak is over half a perfect crystal's. Glassy ones have 0.15 to 0.4 of it, and some lie between.", "The hybrid's gaps of these glasses can miss those of real films by about 2 eV either way. Silica's is 9.9 eV against a measured 8.9 (Afanas'ev and Stesmans, 2000), and MgO's barriers on GaN are 2.3 eV for holes and 0.1 for electrons, against a measured 1.2 and 2.8 (Supardan and colleagues, 2019)."], "quench_ps": 13.8, "partly_crystallised": false, "density_g_cm3": 4.274, "optical_permittivity_zz": 4.235, "gap_ev": {"r2scan": 3.581, "hse06": 4.619, "dielectric_dependent_pbe0": 5.26, "dielectric_dependent_pbe0_with_vibrations": null}, "cations": {"Nb": {"anions_around": 5.45, "median_bond_angstrom": 1.936}, "Zr": {"anions_around": 6.111, "median_bond_angstrom": 2.125}}, "largest_force_left_ev_angstrom": 0.032, "structure_from_learned_potential": {"lattice_angstrom": [[11.302, 0.0, 0.0], [0.0, 11.302, 0.0], [0.0, 0.0, 11.302]], "sites_fractional": [["O", 0.2589, 0.5414, 0.2632], ["Nb", 0.7991, 0.0554, 0.1453], ["Nb", 0.1936, 0.1374, 0.41], ["Nb", 0.2131, 0.447, 0.4054], ["O", 0.8685, 0.3931, 0.1554], ["O", 0.0848, 0.4682, 0.4929], ["O", 0.8993, 0.1419, 0.8061], ["Nb", 0.8464, 0.4943, 0.016], ["O", 0.3331, 0.2344, 0.9047], ["Zr", 0.0922, 0.0269, 0.1775], ["O", 0.5001, 0.454, 0.9087], ["O", 0.7754, 0.5191, 0.846], ["Nb", 0.0033, 0.1292, 0.6696], ["O", 0.0703, 0.9792, 0.7391], ["O", 0.9152, 0.3671, 0.933], ["O", 0.362, 0.7937, 0.6114], ["O", 0.6207, 0.6954, 0.9025], ["Zr", 0.719, 0.1247, 0.835], ["O", 0.6827, 0.4882, 0.0601], ["O", 0.2413, 0.7383, 0.3924], ["O", 0.8926, 0.0545, 0.5764], ["Nb", 0.7462, 0.8022, 0.9187], ["O", 0.7858, 0.8406, 0.5679], ["Zr", 0.9205, 0.7418, 0.6361], ["O", 0.4981, 0.5539, 0.2478], ["Zr", 0.5157, 0.4532, 0.1068], ["Nb", 0.5302, 0.0089, 0.0573], ["O", 0.8123, 0.1364, 0.0028], ["O", 0.711, 0.9265, 0.0602], ["O", 0.264, 0.8261, 0.9084], ["O", 0.4109, 0.6091, 0.0351], ["O", 0.2785, 0.3722, 0.7045], ["O", 0.0142, 0.856, 0.9664], ["O", 0.3964, 0.0935, 0.1047], ["Zr", 0.1789, 0.4833, 0.1025], ["Zr", 0.277, 0.1948, 0.7328], ["O", 0.9979, 0.7073, 0.2819], ["O", 0.271, 0.2925, 0.4193], ["O", 0.9697, 0.1677, 0.1478], ["Nb", 0.3929, 0.6556, 0.327], ["O", 0.1105, 0.2047, 0.8091], ["O", 0.9152, 0.9487, 0.1849], ["O", 0.4479, 0.2097, 0.6552], ["Nb", 0.1008, 0.8089, 0.3645], ["Nb", 0.9544, 0.3066, 0.2672], ["Zr", 0.4506, 0.6333, 0.5998], ["Nb", 0.2783, 0.213, 0.0578], ["O", 0.8963, 0.5778, 0.5955], ["O", 0.219, 0.1472, 0.2373], ["Nb", 0.395, 0.9512, 0.5984], ["O", 0.029, 0.8078, 0.5113], ["O", 0.2263, 0.4857, 0.9265], ["O", 0.1519, 0.0888, 0.0184], ["O", 0.6108, 0.6443, 0.6788], ["O", 0.7165, 0.9442, 0.8292], ["Zr", 0.0001, 0.214, 0.9528], ["Zr", 0.0087, 0.7314, 0.105], ["O", 0.6902, 0.1334, 0.6553], ["O", 0.3276, 0.0318, 0.4666], ["O", 0.3435, 0.3633, 0.1121], ["O", 0.6869, 0.0378, 0.4096], ["O", 0.7388, 0.3891, 0.5977], ["O", 0.8713, 0.3826, 0.3926], ["Nb", 0.7223, 0.9916, 0.5573], ["O", 0.5655, 0.1001, 0.9326], ["Nb", 0.3378, 0.7484, 0.0474], ["O", 0.5713, 0.3094, 0.2142], ["O", 0.1842, 0.6707, 0.0725], ["O", 0.0059, 0.549, 0.0692], ["O", 0.1336, 0.8572, 0.1803], ["O", 0.596, 0.2605, 0.4633], ["O", 0.5136, 0.4488, 0.6799], ["O", 0.0954, 0.3988, 0.2602], ["O", 0.113, 0.9849, 0.364], ["O", 0.0732, 0.7306, 0.746], ["O", 0.4677, 0.8655, 0.0126], ["Nb", 0.1162, 0.8546, 0.8378], ["Nb", 0.6216, 0.5462, 0.812], ["Nb", 0.5879, 0.2934, 0.6472], ["O", 0.9672, 0.2944, 0.631], ["O", 0.1308, 0.3117, 0.0443], ["O", 0.0399, 0.2022, 0.3838], ["O", 0.3452, 0.5375, 0.4755], ["O", 0.838, 0.6914, 0.0321], ["O", 0.6211, 0.0682, 0.1975], ["O", 0.6476, 0.2916, 0.8017], ["Nb", 0.6347, 0.2017, 0.3181], ["Nb", 0.345, 0.4651, 0.8212], ["O", 0.8448, 0.7579, 0.8007], ["Nb", 0.8913, 0.4173, 0.554], ["O", 0.1598, 0.1496, 0.5879], ["O", 0.5585, 0.9502, 0.6005], ["O", 0.3273, 0.017, 0.7305], ["O", 0.7947, 0.1908, 0.2734], ["O", 0.3604, 0.6127, 0.7568], ["O", 0.379, 0.7759, 0.2097], ["O", 0.4974, 0.7075, 0.4395]]}, "structure_after_r2scan": {"lattice_angstrom": [[11.007, 0.229, -0.211], [0.229, 11.493, 0.084], [-0.211, 0.084, 11.578]], "sites_fractional": [["O", 0.2432, 0.5404, 0.2708], ["Nb", 0.8195, 0.0575, 0.1325], ["Nb", 0.204, 0.1354, 0.4117], ["Nb", 0.2024, 0.4418, 0.4052], ["O", 0.8924, 0.355, 0.1157], ["O", 0.0655, 0.4714, 0.4766], ["O", 0.8852, 0.1871, 0.8041], ["Nb", 0.8342, 0.5166, 0.0255], ["O", 0.3431, 0.2552, 0.9046], ["Zr", 0.1178, 0.0202, 0.1718], ["O", 0.4969, 0.4546, 0.9471], ["O", 0.7103, 0.5487, 0.8992], ["Nb", 0.0026, 0.1467, 0.6831], ["O", 0.0639, 0.9866, 0.749], ["O", 0.9093, 0.4156, 0.9132], ["O", 0.3597, 0.7854, 0.6281], ["O", 0.6195, 0.7722, 0.9067], ["Zr", 0.7073, 0.1418, 0.8256], ["O", 0.7006, 0.4918, 0.115], ["O", 0.2511, 0.746, 0.3938], ["O", 0.8903, 0.0628, 0.5943], ["Nb", 0.7795, 0.8247, 0.9013], ["O", 0.7958, 0.8386, 0.5761], ["Zr", 0.9159, 0.7167, 0.6341], ["O", 0.486, 0.5295, 0.2537], ["Zr", 0.5301, 0.4288, 0.1269], ["Nb", 0.5466, 0.0111, 0.0498], ["O", 0.8014, 0.1565, 0.9992], ["O", 0.7255, 0.9425, 0.0414], ["O", 0.2521, 0.8331, 0.907], ["O", 0.4354, 0.6678, 0.9918], ["O", 0.2775, 0.373, 0.7203], ["O", 0.9809, 0.8469, 0.9464], ["O", 0.4426, 0.1356, 0.1014], ["Zr", 0.1737, 0.4758, 0.1113], ["Zr", 0.278, 0.1934, 0.7336], ["O", 0.0073, 0.7297, 0.2747], ["O", 0.267, 0.2862, 0.4316], ["O", 0.9849, 0.1513, 0.132], ["Nb", 0.3884, 0.6389, 0.333], ["O", 0.1071, 0.2059, 0.818], ["O", 0.9377, 0.9394, 0.1613], ["O", 0.4293, 0.2085, 0.6363], ["Nb", 0.1, 0.8114, 0.3818], ["Nb", 0.9552, 0.2945, 0.2576], ["Zr", 0.4432, 0.6154, 0.6057], ["Nb", 0.2936, 0.2149, 0.054], ["O", 0.8681, 0.5631, 0.583], ["O", 0.2431, 0.1324, 0.2531], ["Nb", 0.3958, 0.9391, 0.6138], ["O", 0.0315, 0.7875, 0.519], ["O", 0.2129, 0.4871, 0.9333], ["O", 0.2007, 0.0837, 0.0302], ["O", 0.5865, 0.6512, 0.7115], ["O", 0.764, 0.9604, 0.8097], ["Zr", 0.9725, 0.258, 0.9562], ["Zr", 0.0156, 0.7366, 0.1034], ["O", 0.6754, 0.1292, 0.6528], ["O", 0.3173, 0.0149, 0.4819], ["O", 0.3433, 0.3678, 0.122], ["O", 0.6979, 0.0277, 0.4184], ["O", 0.7352, 0.3587, 0.5648], ["O", 0.8667, 0.3811, 0.363], ["Nb", 0.729, 0.9899, 0.5699], ["O", 0.5596, 0.0746, 0.9064], ["Nb", 0.3229, 0.7667, 0.0545], ["O", 0.5938, 0.2853, 0.2104], ["O", 0.1905, 0.6568, 0.0717], ["O", 0.9986, 0.5528, 0.0982], ["O", 0.164, 0.859, 0.1308], ["O", 0.58, 0.2354, 0.4457], ["O", 0.5066, 0.443, 0.6073], ["O", 0.0999, 0.3819, 0.2595], ["O", 0.1151, 0.9731, 0.3512], ["O", 0.0703, 0.7297, 0.7425], ["O", 0.4336, 0.9015, 0.0517], ["Nb", 0.1006, 0.8541, 0.8332], ["Nb", 0.5601, 0.62, 0.8662], ["Nb", 0.5699, 0.2928, 0.6211], ["O", 0.9729, 0.3029, 0.6163], ["O", 0.1321, 0.3091, 0.0424], ["O", 0.0423, 0.1883, 0.3755], ["O", 0.3198, 0.5371, 0.4787], ["O", 0.8409, 0.6959, 0.0312], ["O", 0.6446, 0.0523, 0.1962], ["O", 0.6184, 0.2938, 0.7804], ["Nb", 0.6503, 0.1743, 0.3205], ["Nb", 0.3398, 0.4392, 0.8528], ["O", 0.8353, 0.7305, 0.7888], ["Nb", 0.8804, 0.4109, 0.5291], ["O", 0.1569, 0.1498, 0.5988], ["O", 0.5627, 0.939, 0.6049], ["O", 0.3371, 0.0171, 0.739], ["O", 0.8165, 0.1707, 0.2721], ["O", 0.3911, 0.5787, 0.7799], ["O", 0.3863, 0.7486, 0.2122], ["O", 0.4984, 0.6763, 0.45]]}, "notes_on_the_results": {"why_null": "Values of dielectric_dependent_pbe0_with_vibrations that aren't known to be sound are left out."}, "run_times": ["r²SCAN and HSE06 on the channel's crystal in our DFT code (4 atoms): 11 s on 16 vCPUs (Intel Xeon).", "melt and quench of the insulator on the channel with PET-MAD, 10 runs (281 atoms): 799 to 6,387 s each on 16 vCPUs (AMD EPYC, Intel Xeon).", "r²SCAN relaxation of the stack in our DFT code, 10 runs (371 atoms): 450 to 1,411 s each on 16 vCPUs (AMD EPYC, Intel Xeon).", "melt, quench and vibrations of the glass with PET-MAD, on its energy's gradient, 6 runs (97 atoms): 2,373 to 2,907 s each on 4 vCPUs (AMD EPYC, Intel Xeon).", "r²SCAN relaxation of the glass in our DFT code, 6 runs (97 atoms): 133 to 528 s each on 16 vCPUs (AMD EPYC, Intel Xeon).", "levels of the glass in our DFT code, once with HSE06 and twice with dielectric-dependent PBE0, 6 runs (97 atoms): 214 to 276 s each on 16 vCPUs (AMD EPYC)."]}